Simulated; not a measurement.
{"formula": "Nb5Ge", "space_group": "Cmmm", "property": "surface energy and work function", "of": {"face": "(0 0 1)", "termination": "half a plane of Nb2Ge, with 3 Nb at 1.74 Å beneath it as cut"}, "method": {"name": "r²SCAN on a slab", "program": "dft", "known_error": "In our r²SCAN tests, work functions were 0.2 eV too low on average and up to 0.7 (37 faces of 16 crystals), and five elements' mean surface energies within 21% of measurement; compounds' are untested."}, "notes": ["The surface stress is rough: in our test on one face of a metal, it went from 0.8 to 1.9 N/m with the mesh and the thickness.", "The cut leaves half of one plane on each side, and a face that ends in a whole plane can have very different values.", "The cut breaks 43.1 Nb–Nb (2.79 to 3.48 Å) and 19.9 Nb–Ge (2.81 to 3.11 Å) bonds per nm², for the two new faces together.", "The slab is bare and stoichiometric. A learned potential (PET-OMat) chose its cut and starting positions, from which r²SCAN relaxed it. A reconstruction may have been missed, and no other thickness was tried."], "values": {"surface_energy_J_per_m2": 2.44, "work_function_eV": 3.82, "tensile_surface_stress_averaged_over_directions_N_per_m": 2.8, "outer_atoms_move_out_from_slab_middle_A": {"Nb": {"least": -0.28, "greatest": -0.16}, "Ge": -0.07}}, "structure": {"cell": {"a": 4.425, "b": 13.628, "c": 3.477}, "sites": [["Nb", "2a", 0, 0, 0], ["Nb", "4i", 0, 0.3335, 0], ["Nb", "4j", 0, 0.1599, 0.5], ["Ge", "2c", 0.5, 0, 0.5]], "relaxed_in": "r²SCAN", "starting_structure": "a calculated one from the Alexandria database", "slab": {"atoms": 60, "thickness_A": 17.4, "surface_cell": {"a": 4.42, "b": 13.63, "gamma": 90.0}}}, "ground_state": {"method": "r²SCAN", "program": "dft", "energy_above_hull_meV_per_atom": 67, "magnetic_order": "none"}, "notes_on_the_results": {"notes": ["Another cut of this face gives 2.39 J/m², as the mean of its two sides."]}, "run_times": {"this_property": ["The learned potential PET-OMat, first guess at the structure, which DFT may not use (6 atoms): 9 s on 4 vCPUs (Intel Xeon).", "The learned potential PET-OMat, screening and relaxations of candidate slabs, 3 runs (at most 112 atoms): from 45 s (1 face) to 2.5 min (13 faces) on 16 vCPUs, summing to 4.0 min.", "r²SCAN relaxation in a fixed cell (12 atoms, 99 k-points, cell with vacuum, 4 steps): 2.5 min on 4 vCPUs (AMD EPYC 7R43).", "r²SCAN relaxation in a fixed cell, 4 runs (cell with vacuum, 7 steps): from 83 s (24 atoms, 66 k-points) to 2.1 min (60 atoms, 27 k-points) on 16 vCPUs, summing to 7.3 min.", "r²SCAN single point, 4 runs: from 31 s (12 atoms, 208 k-points, cell with vacuum) to 3.1 min (48 atoms, 64 k-points, cell with vacuum) on 4 vCPUs, summing to 5.7 min.", "r²SCAN single point, 6 runs: from 22 s (6 atoms, 1,976 k-points) to 2.8 min (30 atoms, 104 k-points, cell with vacuum) on 16 vCPUs, summing to 7.2 min.", "Together these used 5.5 vCPU-hours.", "These runs were for 5 cuts of its faces together."]}}